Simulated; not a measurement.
{"formula": "Sr2InNbO6", "space_group": "P2_1/c", "property": "spin–orbit splittings at the band edges", "method": {"name": "r²SCAN with spin–orbit coupling", "program": "dft", "known_error": "In our tests on 11 semiconductors with no atom heavier than tellurium, r²SCAN's split-off energies were typically 5% under the measured ones (in Carrier and Wei, arXiv:cond-mat/0403409), while its gaps are usually too narrow, and its spin splittings have had only one test against measurement (Sakano et al., arXiv:1205.3005)."}, "notes": ["The bands, and so the gap, were made self-consistent with spin–orbit coupling, with no atom moved.", "The crystal has an inversion, which with time reversal keeps every level twofold, so no band's spins are split.", "Coordinates of k are in the reciprocal axes of the conventional cell.", "The remaining notes are on the crystal's structure and ground state.", "In a wide-gap oxide of Ti, V, Nb, Ta, Mo or W, the gap in r²SCAN is typically 0 to 15% below the measured edge of absorption, by our tests."], "caution": "The crystal's structure or ground state is in some doubt; see the notes after the results.", "structure": {"cell": {"a": 5.735, "b": 5.77, "c": 9.946, "beta": 125.29}, "sites": [["Sr", "4e", 0.2435, 0.0303, 0.7496], ["In", "2a", 0, 0, 0], ["Nb", "2d", 0.5, 0, 0.5], ["O", "4e", 0.1909, 0.206, 0.4646], ["O", "4e", 0.2578, 0.7258, 0.4622], ["O", "4e", 0.3301, 0.0163, 0.2605]], "relaxed_in": "r²SCAN", "starting_structure": "a measured one from the Crystallography Open Database"}, "values": {"r²SCAN_gap_without_the_coupling_eV": 4.22, "r²SCAN_gap_with_the_coupling_eV": 4.21, "valence_top_at": "near k = (0.29, 0.27, −0.33)", "conduction_bottom_at": "Γ", "valence_spin_splitting_meV": 0, "valence_spin_splitting_coefficient_α_eV_Å": 0, "conduction_spin_splitting_meV": 0, "conduction_spin_splitting_coefficient_α_eV_Å": 0}, "ground_state": {"method": "r²SCAN", "program": "dft", "energy_above_hull_meV_per_atom": 0, "magnetic_order": "none"}, "notes_on_the_results": {"notes": ["Without the coupling, neither edge is a threefold level that lies clear of the other bands, so no split-off energy is given.", "The remaining notes are on the crystal's structure and ground state.", "Learned potentials relaxed some other structures of this formula and put them higher, and DFT didn't calculate them, so one may still be lower."]}, "run_times": {"this_property": ["r²SCAN+SOC single point with band energies (20 atoms, 36 k-points, with a search for the band edges): 12 min on 16 vCPUs (AMD EPYC)."]}}